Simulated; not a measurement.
{"formula": "Ac2IF5", "space_group": "Immm", "property": "Bader charges", "method": {"name": "r²SCAN, with Bader's analysis of the density", "program": "our DFT code", "known_error": "In our tests on over 100 crystals, our DFT code's and VASP's mean charges of an element differed by 0.01 e in the median, and by about 0.3 e at most, in perchlorates, where our DFT code's match a calculation with all the electrons."}, "notes": ["A Bader charge is not an oxidation state: in a salt it's usually smaller, and in an alloy it also counts how the atoms share the space.", "Our own script averages the atoms' charges, and gives any maximum of the density on a bond between two like atoms of a non-metal or metalloid to those atoms.", "The values leave out spin–orbit coupling.", "The remaining notes are on the crystal's structure and ground state.", "The gap of a halide in r²SCAN is typically 25 to 35% too narrow, by our tests.", "With spin–orbit coupling a gap in r²SCAN is usually too narrow, so it needn't be nearer the real one than the gap without."], "values": {"mean_charges_e": {"Ac": 2.46, "I": -0.72, "F": -0.84}, "mean_basin_volumes_Å3": {"Ac": 21.6, "I": 47.7, "F": 15.4}}, "structure": {"cell": {"a": 4.297, "b": 7.404, "c": 10.623}, "sites": [["Ac", "4i", 0, 0, 0.2772], ["I", "2b", 0, 0.5, 0.5], ["F", "2c", 0.5, 0.5, 0], ["F", "8l", 0, 0.3183, 0.1903]], "relaxed_in": "r²SCAN", "starting_structure": "a calculated one from the Alexandria database"}, "ground_state": {"method": "r²SCAN", "program": "our DFT code", "energy_above_hull_meV_per_atom": 38, "magnetic_order": "none"}, "run_times": {"this_property": ["Our DFT code, r²SCAN single point with Bader charges (8 atoms, 288 k-points): 25 s on 4 vCPUs (Intel Xeon)."]}}